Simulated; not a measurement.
{"formula": "C12H10Li2N4O10", "space_group": "P2_1/m", "property": "band gap under pressure", "method": {"name": "r²SCAN+rVV10, from cells of slightly less and more volume with the shape and atoms relaxed, at 0 K", "program": "dft", "known_error": "In our tests of r²SCAN on nine mostly stiff crystals without moments, the gap's dE/d ln V was on average 1.0 eV from the measured one and its dE/dP 7 meV per GPa, though a soft crystal's error per GPa can be many times that."}, "notes": ["Its molecules, chains or layers are only weakly bound to one another, so the modulus, and any slope per GPa, is rough.", "The remaining notes are on the crystal's structure and ground state.", "The gap in r²SCAN+rVV10 is typically 20 to 30% too narrow, by our tests."], "caution": "Some of these results are doubtful; see the notes after them.", "structure": {"cell": {"a": 3.428, "b": 12.061, "c": 8.392, "beta": 100.73}, "sites": [["Li", "2e", 0.1343, 0.25, -0.0014], ["C", "4f", 0.1984, 0.0529, 0.7869], ["C", "4f", 0.2587, 0.1552, 0.6918], ["C", "4f", 0.3526, 0.1554, 0.5372], ["O", "2e", 0.6948, 0.25, 0.1205], ["O", "4f", 0.0921, 0.0762, 0.9231], ["O", "4f", 0.2468, 0.5398, 0.7325], ["N", "2e", 0.2122, 0.25, 0.766], ["N", "2e", 0.3996, 0.25, 0.4606], ["H", "2a", 0, 0, 0], ["H", "4f", 0.2774, 0.6845, 0.8095], ["H", "4f", 0.3901, 0.0796, 0.4728]], "relaxed_in": "r²SCAN+rVV10", "starting_structure": "a measured one from the Crystallography Open Database"}, "values": {"gap_slope_with_pressure_meV_per_GPa": -39.2, "gap_slope_with_log_volume_eV": 1.0, "least_direct_gap_slope_with_log_volume_eV": 0.91, "hydrostatic_bulk_modulus_GPa": 25.6}, "ground_state": {"method": "r²SCAN+rVV10", "program": "dft", "energy_above_hull_meV_per_atom": 178, "band_gap_eV": 2.74, "magnetic_order": "none"}, "notes_on_the_results": {"notes": ["With 2% less and more volume (steps of 0.02 in ln V), and the shape and atoms relaxed, the pressure changes by +0.55 and −0.47 GPa, which is a bulk modulus of 25.6 GPa. Each 1% of volume changes a by 0.49%, b by 0.12% and c by 0.29%, and the angles too.", "The r²SCAN+rVV10 gap changes by −21 meV when squeezed and by +19 meV when stretched, so dE/d ln V is 1.00 eV and dE/dP is −39.2 meV per GPa.", "The least direct gap changes by −19 meV when squeezed and by +18 meV when stretched, so its dE/d ln V is 0.91 eV and its dE/dP is −35.6 meV per GPa.", "A slope of under 1 eV in the volume is within the method's error, so even its sign is unsure.", "The remaining notes are on the crystal's structure and ground state.", "Its volume ends 7% smaller than in the measured structure from which it began. The calculation leaves out thermal and zero-point expansion."]}, "run_times": {"this_property": ["r²SCAN+rVV10 relaxation in a fixed cell, 9 runs (38 atoms, 132 k-points): from 16 s (2 steps) to 52 s (8 steps) on 16 vCPUs (AMD EPYC), summing to 4.3 min.", "r²SCAN+rVV10 single point with band energies, 3 runs (38 atoms, 28 k-points, bands at 43 k-points): 9 to 19 s each on 16 vCPUs, summing to 37 s.", "Together these used 79 vCPU-minutes."]}}